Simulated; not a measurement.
{"formula": "CaYCuTe3", "space_group": "Cmcm", "property": "band gap", "method": {"name": "HSE06, without phonons or spin–orbit coupling, but for the values that name the coupling", "program": "dft", "known_error": "In our tests on 80 compounds of Cu or Ag, HSE06 missed the measured gap by 0.35 eV on average, and was usually too narrow."}, "notes": ["HSE06's band edges were sought on its k-mesh, at points where the ground state's bands lie at or near their edges, and where its own levels pointed to a narrower gap. So a place that symmetry doesn't fix is usually taken from those bands, and is only rough.", "The change that spin–orbit coupling makes to the gap is from HSE06 made self-consistent with it.", "Coordinates of k are in the reciprocal axes of the conventional cell."], "values": {"band_gap_eV": 1.13, "gap_type": "indirect", "valence_top_at": "Γ", "conduction_bottom_at": "zone-boundary point k = (0, 1, 0)", "least_direct_gap_eV": 1.48, "least_direct_gap_at": "near k = (0, 0.67, 0)", "band_gap_with_spin_orbit_eV": 0.92, "least_direct_gap_with_spin_orbit_eV": 1.25}, "structure": {"cell": {"a": 4.232, "b": 14.117, "c": 11.276}, "sites": [["Ca", "4c", 0, 0.2402, 0.25], ["Y", "4a", 0, 0, 0], ["Cu", "4c", 0, 0.5264, 0.25], ["Te", "4c", 0, 0.9127, 0.25], ["Te", "8f", 0, 0.3555, 0.5709]], "relaxed_in": "r²SCAN+rVV10", "starting_structure": "a calculated one from the Alexandria database"}, "ground_state": {"method": "r²SCAN+rVV10", "program": "dft", "energy_above_hull_meV_per_atom": 16, "band_gap_eV": 0.76, "band_gap_with_spin_orbit_eV": 0.58, "magnetic_order": "none"}, "run_times": {"this_property": ["HSE06 single point with band energies, 2 runs (12 atoms): 11 s (12 k-points, bands at 1 k-point) and 46 s (81 k-points, bands at 4 k-points) on 16 vCPUs (AMD EPYC).", "HSE06 single point (12 atoms, 81 k-points): 27 s on 16 vCPUs (AMD EPYC).", "HSE06+SOC single point with band energies (12 atoms, 12 k-points, bands at 1 k-point): 46 s on 32 vCPUs (AMD EPYC).", "Together these used 47 vCPU-minutes."]}}